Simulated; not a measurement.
{"formula": "LaIr3B2", "space_group": "P6/mmm", "property": "surface energy and work function", "of": {"face": "(1 0 -1 0)", "terminations": ["LaIr, with B at 1.61 Å beneath it as cut", "B, with 2 Ir at 0.80 Å beneath it as cut"]}, "method": {"name": "r²SCAN on a slab", "program": "dft", "known_error": "In our r²SCAN tests, work functions were 0.2 eV too low on average and up to 0.7 (37 faces of 16 crystals), and five elements' mean surface energies within 21% of measurement; compounds' are untested."}, "notes": ["The surface stress is rough: in our test on one face of a metal, it went from 0.8 to 1.9 N/m with the mesh and the thickness.", "The cut breaks 23.2 La–Ir (3.19 Å), 17.4 La–B (3.21 Å), 11.6 Ir–B (2.23 Å) and 11.6 Ir–Ir (2.78 Å) bonds per nm², for the two new faces together.", "The slab's two sides differ, so its energy and stress are their means, and any pair of numbers is in the order of the terminations.", "The slab is bare and stoichiometric. A learned potential (PET-OMat) chose its cut and starting positions, from which r²SCAN relaxed it, with its middle held. A reconstruction may have been missed, and no other thickness was tried.", "The values leave out spin–orbit coupling."], "values": {"mean_surface_energy_J_per_m2": 2.24, "work_function_eV": [4.07, 5.24], "mean_tensile_surface_stress_averaged_over_directions_N_per_m": 1.8, "outer_atoms_move_out_from_slab_middle_A": [{"La": -0.06, "Ir": -0.03}, {"B": -0.48}]}, "structure": {"cell": {"a": 5.567, "c": 3.104}, "sites": [["La", "1a", 0, 0, 0], ["Ir", "3g", 0.5, 0, 0.5], ["B", "2c", "1/3", "2/3", 0]], "relaxed_in": "r²SCAN", "starting_structure": "a measured one from the Crystallography Open Database", "slab": {"atoms": 18, "thickness_A": 14.5, "surface_cell": {"a": 3.1, "b": 5.57, "gamma": 90.0}}}, "ground_state": {"method": "r²SCAN", "program": "dft", "energy_above_hull_meV_per_atom": 41, "magnetic_order": "none"}, "notes_on_the_results": {"notes": ["Another cut of this face gives 2.27 J/m²."]}, "run_times": {"this_property": ["The learned potential PET-OMat, first guess at the structure, which DFT may not use (6 atoms): 8 s on 4 vCPUs (Intel Xeon).", "The learned potential PET-OMat, screening and relaxations of candidate slabs, 3 runs (at most 112 atoms): from 31 s (1 face) to 3.3 min (11 faces) on 16 vCPUs, summing to 4.9 min.", "r²SCAN relaxation in a fixed cell, 6 runs (cell with vacuum): from 24 s (18 atoms, 84 k-points, 5 steps) to 2.1 min (60 atoms, 24 k-points, 6 steps) on 16 vCPUs (AMD EPYC), summing to 8.0 min.", "r²SCAN single point, 8 runs: from 16 s (12 atoms, 1,260 k-points) to 2.1 min (60 atoms, 60 k-points, cell with vacuum) on 16 vCPUs (AMD EPYC), summing to 8.5 min.", "r²SCAN single point, 3 runs: from 37 s (6 atoms, 2,500 k-points) to 71 s (12 atoms, 1,260 k-points) on 4 vCPUs (AMD EPYC), summing to 2.5 min.", "Together these used 5.9 vCPU-hours.", "These runs were for 6 cuts of its faces together."]}}